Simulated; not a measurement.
{"formula": "HgZn3Se4", "space_group": "Pmn2_1", "property": "point defect", "of": {"defect": "Hg on Zn's site", "site": ["Zn", "4b", 0.2495, 0.3357, 0.4927]}, "method": {"name": "r²SCAN+rVV10 supercell at one k-point, searched from several starting structures in PBEsol, corrected for its size, and set against HSE06's band edges", "program": "VASP 6.6.1, with our DFT code for the band edges and the permittivity, and pydefect 0.10.1 for the correction", "known_error": "This sort of defect wasn't checked systematically, but donors' levels deeper than 0.1 eV were 0.4 eV from measured ones on average, and anion vacancies' 0.6 eV; formation energies were 0.5 eV off for Schottky and Frenkel pairs, nearly all in halides, and a like calculation of neutral oxygen vacancies was 0.8 eV off."}, "notes": ["Charges from +2 to −2 were calculated, in a supercell of 48 atoms whose images lie 9.7 Å apart. There, at one mean-value k-point, away from Γ, VASP relaxed 16 defect structures with PBEsol, and then, with r²SCAN+rVV10, the best at each charge that the defect held. A relaxation stops, often at its first step in the second functional, once it is predicted to gain under 4 meV more in the first or 8 meV in the second, and that gain is counted. One that runs out of steps may have up to 50 meV left. The size correction (after Kumagai and Oba) uses a static permittivity of 10.9 to 11.7 by axis. Of two sites it is on the one that is lowest at a charge of 0, by 0.08 eV in PBEsol. Its other charges were started only there, and on another site its levels may differ.", "An electron that might trap itself beside it wasn't sought. Only the nearest neighbours are listed, so longer bonds may be left out.", "The remaining notes are on the crystal's structure and ground state.", "Without spin–orbit coupling, a narrow gap in r²SCAN+rVV10 of a compound of Sb, Te, Hg or Tl can be too wide as well as too narrow."], "caution": "Some of these results are doubtful; see the notes after them.", "structure": {"cell": {"a": 8.127, "b": 7.031, "c": 6.69}, "sites": [["Hg", "2a", 0, 0.1651, 0], ["Zn", "2a", 0, 0.8261, 0.4948], ["Zn", "4b", 0.2495, 0.3357, 0.4927], ["Se", "2a", 0, 0.161, 0.3953], ["Se", "2a", 0, 0.8109, 0.86], ["Se", "4b", 0.2364, 0.6579, 0.3583]], "relaxed_in": "r²SCAN+rVV10", "starting_structure": "a calculated one from the Alexandria database"}, "values": {"host_band_gap_eV": 1.69, "stable_charges": [0], "transition_levels": [], "formation_energy_with_fermi_level_at_valence_band_top_eV": {"0": 0.16}, "formation_energy_with_fermi_level_in_mid_gap_eV": 0.16, "growth_for_these_energies": {"favours_the_defect": "most", "chemical_potentials_from_elements_at_0_K_eV": {"Hg": 0.0, "Zn": -1.15}, "in_equilibrium_with": ["the phases into which the crystal would decompose, in its place", "solid HgSe from the Materials Project", "solid ZnSe from the Materials Project"]}}, "ground_state": {"method": "r²SCAN+rVV10", "program": "our DFT code", "energy_above_hull_meV_per_atom": 15, "magnetic_order": "none"}, "notes_on_the_results": {"notes": ["Aligned by the mean electrostatic potential, HSE06's valence-band top lies 0.30 eV below r²SCAN+rVV10's, and its conduction-band bottom 0.28 eV above r²SCAN+rVV10's, whose gap is 1.12 eV with the supercell's settings. These values leave out spin–orbit coupling, which narrows the ground state's gap by 0.10 eV. Unless it is said below, a deep level stays put while those edges move, so its depth changes by that edge's shift.", "The defect is neutral at every Fermi level, with no level in the gap.", "At a charge of 0, it has 4 Se at 2.62 Å, where Zn had 4 Se at 2.45 Å.", "These energies put the crystal 15 meV per atom above its competing phases of other formulas, which is within the functional's error, so it is taken as level with them, which narrows the chemical potentials' range or fixes them.", "With the Fermi level at the valence-band top, the formation energy is 1.19 eV at a charge of +2. By these runs that charge is never stable, and in a larger cell the defect may not keep it."]}, "run_times": {"this_property": ["Our DFT code, r²SCAN single point, 2 runs (16 atoms): 26 s (36 k-points) and 62 s (96 k-points) on 4 vCPUs (Intel Xeon).", "Our DFT code, r²SCAN single point with band energies (16 atoms, 36 k-points, bands at 72 k-points): 19 s on 16 vCPUs (AMD EPYC).", "Our DFT code, r²SCAN single point with band energies, 2 runs (16 atoms): 12 s (36 k-points, bands at 5 k-points) and 51 s (54 k-points, bands at 4 k-points) on 4 vCPUs.", "Our DFT code, HSE06 single point (16 atoms, 54 k-points): 4.9 min on 16 vCPUs (AMD EPYC).", "Our DFT code, r²SCAN DFPT Γ-point phonons, permittivity and Born charges with their ground state (16 atoms, 72 k-points, 150-point k-mesh for the density and further k-points of its own for the field's response): 16 min on 4 vCPUs (Intel Xeon 6975P-C).", "pydefect, finite-size charge corrections, 13 runs: 2 to 3 s each on 4 vCPUs (AMD EPYC), summing to 29 s.", "Its runs, timed or not, include those on the perfect crystal, and any on an element, but not those behind its hull of competing phases."]}}